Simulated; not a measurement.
{"formula": "C14H17BrN2", "space_group": "P2_1", "property": "orbital make-up of the electronic states", "method": {"name": "r²SCAN+rVV10, with Löwdin's projections of the states", "program": "our DFT code", "known_error": "In our tests on 61 crystals, our DFT code and VASP agreed within 0.05 eV on a centre and 1 point on a share nine times in ten, but another choice of orbitals often changes a share by 10 to 60% of itself, and typically moves a centre by 0.1 eV, or by 0.3 for an early metal's d and 0.7 for a metal's p."}, "notes": ["Our DFT code projects the states on free atoms' orbitals, made orthogonal by Löwdin's method, and our own script averages over energy, so counts and shares are approximate.", "A shell's centre is the mean energy of the middle 80% of its filled states, over all its element's atoms, and its marks are the means around their 10% and 90% points. Its count includes its share of the bonds, so a formally empty shell has one too.", "What a shell has below the lowest energy that is counted, as in the 2s bands of N, O and F, is left out, so its count can be short.", "Energies are from the valence-band top, and states are counted down to −12 eV. A shell may have gaps between its marks, so its centre is a mean and needn't be a level. Weight in a distant band can pull a mark far out, and the centre too.", "The shares of the highest filled and the lowest empty state are means over any states that are degenerate with them. Those within 0.3 eV can differ, since a flatter band nearby can outweigh that state.", "The rest of the states lies in shells that aren't named, such as most elements' outer s, or in no orbital, as between the atoms.", "These states are calculated without spin–orbit coupling, which would split Br 4p.", "The remaining notes are on the crystal's structure and ground state.", "In a crystal of molecules, the gap in r²SCAN+rVV10 was typically 35 to 45% narrower than by G₀W₀ in our tests."], "structure": {"cell": {"a": 6.092, "b": 7.743, "c": 13.931, "beta": 96.41}, "sites": [["C", "2a", -0.0087, 0, 0.0805], ["C", "2a", 0.0686, 0.9848, 0.178], ["C", "2a", 0.1313, 0.9658, 0.0103], ["C", "2a", 0.2824, 0.5146, 0.2321], ["C", "2a", 0.2865, 0.9356, 0.2064], ["C", "2a", 0.2891, 0.904, 0.7111], ["C", "2a", 0.3108, 0.7511, 0.3551], ["C", "2a", 0.3474, 0.9136, 0.0381], ["C", "2a", 0.3704, 0.3784, 0.184], ["C", "2a", 0.378, 0.9246, 0.3119], ["C", "2a", 0.3769, 0.0416, 0.6635], ["C", "2a", 0.4079, 0.5979, 0.3083], ["C", "2a", 0.4144, 0.8233, 0.7878], ["C", "2a", 0.4234, 0.898, 0.1355], ["H", "2a", 0.0398, 0.5147, 0.7673], ["H", "2a", 0.0729, 0.9803, 0.9344], ["H", "2a", 0.1144, 0.5576, 0.2109], ["H", "2a", 0.1772, 0.541, 0.9413], ["H", "2a", 0.1305, 0.7411, 0.3469], ["H", "2a", 0.1227, 0.8606, 0.6869], ["H", "2a", 0.1563, 0.0622, 0.385], ["H", "2a", 0.2706, 0.3132, 0.1255], ["H", "2a", 0.2804, 0.8417, 0.4919], ["H", "2a", 0.2747, 0.1042, 0.6046], ["H", "2a", 0.3455, 0.1809, 0.3423], ["H", "2a", 0.3469, 0.6346, 0.4908], ["H", "2a", 0.3462, 0.7165, 0.8251], ["H", "2a", 0.4078, 0.3568, 0.8429], ["H", "2a", 0.4569, 0.8864, 0.9838], ["H", "2a", 0.4412, 0.4238, 0.6845], ["H", "2a", 0.4573, 0.2882, 0.522], ["N", "2a", 0.3184, 0.0655, 0.3735], ["N", "2a", 0.378, 0.7538, 0.4613], ["Br", "2a", 0.1163, 0.407, 0.5076]], "relaxed_in": "r²SCAN+rVV10", "starting_structure": "a measured one from the Crystallography Open Database"}, "values": {"filled_shells": {"C 2p": {"electrons_per_atom": 2.9, "centre_eV": -4.58, "lower_mark_eV": -9.2, "upper_mark_eV": -1.0}, "H 1s": {"electrons_per_atom": 0.6, "centre_eV": -5.8, "lower_mark_eV": -9.6, "upper_mark_eV": -2.9}, "N 2p": {"electrons_per_atom": 4.0, "centre_eV": -5.8, "lower_mark_eV": -9.0, "upper_mark_eV": -0.3}, "Br 4p": {"electrons_per_atom": 5.7, "centre_eV": -0.51, "lower_mark_eV": -1.1, "upper_mark_eV": -0.1}}, "shares_within_0.3_eV_of_the_valence_band_top_percent": {"Br 4p": 47, "N 2p": 30, "C 2p": 18, "H 1s": 2, "the rest": 4}, "shares_within_0.3_eV_of_the_conduction_band_bottom_percent": {"C 2p": 89, "H 1s": 2, "N 2p": 1, "the rest": 9}, "shares_of_the_highest_filled_state_percent": {"Br 4p": 93, "N 2p": 3, "C 2p": 2, "H 1s": 1, "the rest": 1}, "shares_of_the_lowest_empty_state_percent": {"C 2p": 89, "H 1s": 1, "N 2p": 1, "the rest": 9}}, "ground_state": {"method": "r²SCAN+rVV10", "program": "our DFT code", "energy_above_hull_meV_per_atom": 138, "magnetic_order": "none"}, "notes_on_the_results": {"notes": ["The remaining notes are on the crystal's structure and ground state.", "Its volume ends 6% smaller than in the measured structure from which it began. The calculation leaves out thermal and zero-point expansion."]}, "run_times": {"this_property": ["Our DFT code, r²SCAN+rVV10 single point with density of states (68 atoms, 48 k-points, 252-point k-mesh for the density of states): 3.8 min on 16 vCPUs (Intel Xeon)."]}}